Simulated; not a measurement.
{"series": "Oxygen vacancies in amorphous Ga–Zn oxide (Ga:Zn = 5:1)", "what_changes": "the site, named by the metals about the O that was taken out", "about": "These values are gathered from the members' own records, and the series may have further members that aren't given here. A pair of members is compared in the methods that have both. The methods disagree on it if two put it in opposite orders, each by more than any stated margin, and it's otherwise too close to tell if one is within that margin. Signs are counted likewise. A percentage is null where the mean size is within the margin. Agreement between methods doesn't show that they're right.", "quantities": [{"quantity": "the level (+2/0) from the conduction edge, in eV", "methods_and_checks": ["Plane-wave PAW DFT, in periodic amorphous cells of about 72 metal atoms that a learned potential quenched and r²SCAN relaxed. r²SCAN found the structures, and the hybrids are single points there. DD-PBE0 has 1/ε∞ of exact exchange, and HISS is a double range-separated hybrid. \"HSE06, relaxed\" is no single point, but has each structure converged again in HSE06. At each charge DFT relaxed starting structures about the site, and for a full shell that stayed there a learned potential proposed more. The lowest form at the site was taken, which needn't be the lowest in the cell. Where hops were searched, it then settled, step by step, into any lower minimum that it reaches with its electrons kept, either over less than 0.2 eV or, if that minimum is no hop away, by a way no higher than its lowest hop. Values are for the settled form unless they say otherwise. A vacancy lies at that O site of the perfect film which is left over when all O are matched to those by the least movement, so it can move while trapped electrons stay on some of the same metals. An ionised one often settles at another site, and its main level then includes that move. Annealing, which wasn't done, would let an ionised one find lower sites and the glass close up further about it, and so raise its levels. A formation energy has the Fermi level at the conduction edge, counts O from ½O₂ and H from ½H₂ at rest, and has Kumagai and Oba's correction for a charge's images. A level (q/q′) is the Fermi level at which those charges tie. Levels are counted from the same method's conduction edge in the perfect cell, with its atoms at rest, so a negative one is in the gap and a positive one in the band. A site that has no such form, as one that traps nothing, has no value. From each method's conduction edge, 29 levels lay on average 0.57 eV higher in r²SCAN than in the RPA with G₀W₀'s edge, and 0.40 higher in HSE06 (19 and 14% of G₀W₀'s gap). DD-PBE0's and HISS's differed from the RPA's by 2 and 5% of it (root mean squares), though their gaps are 17% wider. In a larger sample r²SCAN's offset from the RPA was about 60% greater in Ga₂O₃ than in In-rich films, and HSE06's 35% (from seven and eight levels), so both probably understate a fall in levels with Ga. Shallow forms may ionise in a larger cell, and are commonest in films with little Ga. We found no measured thermodynamic level or formation energy of this defect in an amorphous film, so those and their trends with composition are unchecked. In crystalline ZnO, each method makes the vacancy deep, with no stable +1 charge, as is observed. Its filled level's depth there was 32% (1.0 eV) less than its absorption peak's energy in HSE06, which misses our bar of 0.8 eV, and 9 to 11% less in DD-PBE0 and HISS. With no bar set, 53 neutral vacancies' filled levels in amorphous InGaZnO₄ were compared with the mean optical depths of states in two sorts of transistor, which were put down to vacancies only by comparison with DFT. On average HSE06's were 17 and 31% too shallow, DD-PBE0's 36 and 13% too deep, and HISS's within 15%. HSE06's gap of amorphous InGaZnO₄ is 21% under measured ones, and DD-PBE0's and HISS's are 8 to 9% over."], "members": [{"member": "cell 1, site 122 (Ga2Zn2)", "r²SCAN": -0.47, "HSE06": -0.73, "DD-PBE0": -1.28, "HISS": -1.12, "HSE06, relaxed": -0.74}, {"member": "cell 1, site 136 (Ga3)", "r²SCAN": 0.25, "HSE06": 0.01, "DD-PBE0": -0.47, "HISS": -0.25, "HSE06, relaxed": -0.01}, {"member": "cell 1, site 151 (Ga2Zn2)", "r²SCAN": 0.03, "HSE06": -0.24, "DD-PBE0": -0.78, "HISS": -0.63, "HSE06, relaxed": -0.26}, {"member": "cell 1, site 154 (Ga3)", "note": "Its defect led to a lower form of the cell.", "r²SCAN": -0.67, "HSE06": -0.92, "DD-PBE0": -1.42, "HISS": -1.21, "HSE06, relaxed": -0.93}, {"member": "cell 2, site 108 (Ga3)", "r²SCAN": -0.41, "HSE06": -0.69, "DD-PBE0": -1.23, "HISS": -1.07, "HSE06, relaxed": -0.71}, {"member": "cell 2, site 115 (Ga3)", "r²SCAN": -0.66, "HSE06": -0.91, "DD-PBE0": -1.43, "HISS": -1.23, "HSE06, relaxed": -0.94}, {"member": "cell 2, site 131 (Ga2Zn)", "r²SCAN": 0.01, "HSE06": -0.27, "DD-PBE0": -0.82, "HISS": -0.63, "HSE06, relaxed": -0.29}, {"member": "cell 2, site 161 (Ga3)", "note": "Its defect led to a lower form of the cell.", "r²SCAN": 0.01, "HSE06": -0.27, "DD-PBE0": -0.81, "HISS": -0.61, "HSE06, relaxed": -0.29}, {"member": "cell 3, site 145 (Ga3)", "note": "Its defect led to a lower form of the cell.", "r²SCAN": -0.08, "HSE06": -0.36, "DD-PBE0": -0.87, "HISS": -0.64, "HSE06, relaxed": -0.38}, {"member": "cell 3, site 147 (Ga3Zn)", "r²SCAN": 0.06, "HSE06": -0.2, "DD-PBE0": -0.73}, {"member": "cell 3, site 162 (Ga3)", "r²SCAN": -0.08, "HSE06": -0.36, "DD-PBE0": -0.89, "HISS": -0.67, "HSE06, relaxed": -0.38}, {"member": "cell 3, site 92 (Ga3)", "HSE06": 0.0, "DD-PBE0": -0.51, "HISS": -0.32, "HSE06, relaxed": -0.03}, {"member": "cell 4, site 130 (Ga3)", "r²SCAN": -0.18, "HSE06": -0.4, "DD-PBE0": -0.91, "HISS": -0.72, "HSE06, relaxed": -0.41}, {"member": "cell 4, site 147 (Ga3)", "r²SCAN": 0.05, "HSE06": -0.18, "DD-PBE0": -0.7, "HISS": -0.5, "HSE06, relaxed": -0.19}, {"member": "cell 4, site 165 (Ga3)", "r²SCAN": -0.03, "HSE06": -0.32, "DD-PBE0": -0.9, "HISS": -0.74, "HSE06, relaxed": -0.34}, {"member": "cell 4, site 169 (Ga3)", "note": "Its defect led to a lower form of the cell.", "r²SCAN": -0.4, "HSE06": -0.59, "DD-PBE0": -1.06, "HISS": -0.83, "HSE06, relaxed": -0.61}, {"member": "cell 5, site 133 (Ga2Zn)", "r²SCAN": -0.32, "HSE06": -0.64, "DD-PBE0": -1.21, "HISS": -1.1, "HSE06, relaxed": -0.68}, {"member": "cell 5, site 145 (Ga3)", "r²SCAN": 0.32, "HSE06": 0.05, "DD-PBE0": -0.49, "HISS": -0.34, "HSE06, relaxed": 0.03}, {"member": "cell 5, site 72 (Ga3)", "r²SCAN": -0.41, "HSE06": -0.74, "DD-PBE0": -1.33, "HISS": -1.26, "HSE06, relaxed": -0.75}, {"member": "cell 5, site 85 (Ga3Zn)", "r²SCAN": -0.35, "HSE06": -0.57, "DD-PBE0": -1.07, "HISS": -0.92, "HSE06, relaxed": -0.58}, {"member": "cell 6, site 113 (Ga3)", "r²SCAN": -0.23, "HSE06": -0.5, "DD-PBE0": -1.05, "HISS": -0.91}, {"member": "cell 6, site 129 (GaZn2)", "r²SCAN": -0.3, "HSE06": -0.59, "DD-PBE0": -1.14, "HISS": -1.06, "HSE06, relaxed": -0.62}, {"member": "cell 6, site 141 (Ga2Zn)", "HSE06": -0.59, "DD-PBE0": -1.1, "HISS": -0.92, "HSE06, relaxed": -0.61}, {"member": "cell 6, site 142 (Ga3)", "r²SCAN": -0.72, "HSE06": -1.07, "DD-PBE0": -1.66, "HISS": -1.6, "HSE06, relaxed": -1.09}, {"member": "cell 7, site 167 (Ga2Zn)", "r²SCAN": -0.69, "HSE06": -0.95, "DD-PBE0": -1.48, "HISS": -1.32, "HSE06, relaxed": -0.97}, {"member": "cell 7, site 171 (Ga2Zn)", "r²SCAN": -0.36, "HSE06": -0.68, "DD-PBE0": -1.23, "HISS": -1.1, "HSE06, relaxed": -0.69}, {"member": "cell 7, site 72 (Ga3)", "r²SCAN": -0.18, "HSE06": -0.47, "DD-PBE0": -1.01, "HISS": -0.8, "HSE06, relaxed": -0.5}, {"member": "cell 7, site 93 (Ga3)", "r²SCAN": 0.3, "HSE06": 0.03, "DD-PBE0": -0.49, "HISS": -0.29, "HSE06, relaxed": 0.0}, {"member": "cell 8, site 132 (Ga3)", "r²SCAN": 0.11, "HSE06": -0.16, "DD-PBE0": -0.68, "HISS": -0.46, "HSE06, relaxed": -0.18}, {"member": "cell 8, site 133 (Ga3)", "r²SCAN": 0.52, "HSE06": 0.29, "DD-PBE0": -0.24, "HISS": -0.02, "HSE06, relaxed": 0.26}, {"member": "cell 8, site 146 (Ga2Zn)", "r²SCAN": -0.31, "HSE06": -0.57, "DD-PBE0": -1.09, "HISS": -0.91, "HSE06, relaxed": -0.59}, {"member": "cell 8, site 161 (Ga2Zn)", "r²SCAN": -0.61, "HSE06": -0.87, "DD-PBE0": -1.41, "HISS": -1.25, "HSE06, relaxed": -0.88}]}, {"quantity": "the level (+2/0) from the conduction edge once each charge has made the most downhill of its lowest few hops, if any, in eV", "methods_and_checks": ["Plane-wave PAW DFT, in periodic amorphous cells of about 72 metal atoms that a learned potential quenched and r²SCAN relaxed. r²SCAN found the structures, and the hybrids are single points there. DD-PBE0 has 1/ε∞ of exact exchange, and HISS is a double range-separated hybrid. \"HSE06, relaxed\" is no single point, but has each structure converged again in HSE06. At each charge DFT relaxed starting structures about the site, and for a full shell that stayed there a learned potential proposed more. The lowest form at the site was taken, which needn't be the lowest in the cell. Where hops were searched, it then settled, step by step, into any lower minimum that it reaches with its electrons kept, either over less than 0.2 eV or, if that minimum is no hop away, by a way no higher than its lowest hop. Values are for the settled form unless they say otherwise. A vacancy lies at that O site of the perfect film which is left over when all O are matched to those by the least movement, so it can move while trapped electrons stay on some of the same metals. An ionised one often settles at another site, and its main level then includes that move. Annealing, which wasn't done, would let an ionised one find lower sites and the glass close up further about it, and so raise its levels. A formation energy has the Fermi level at the conduction edge, counts O from ½O₂ and H from ½H₂ at rest, and has Kumagai and Oba's correction for a charge's images. A level (q/q′) is the Fermi level at which those charges tie. Levels are counted from the same method's conduction edge in the perfect cell, with its atoms at rest, so a negative one is in the gap and a positive one in the band. A site that has no such form, as one that traps nothing, has no value. From each method's conduction edge, 29 levels lay on average 0.57 eV higher in r²SCAN than in the RPA with G₀W₀'s edge, and 0.40 higher in HSE06 (19 and 14% of G₀W₀'s gap). DD-PBE0's and HISS's differed from the RPA's by 2 and 5% of it (root mean squares), though their gaps are 17% wider. In a larger sample r²SCAN's offset from the RPA was about 60% greater in Ga₂O₃ than in In-rich films, and HSE06's 35% (from seven and eight levels), so both probably understate a fall in levels with Ga. Shallow forms may ionise in a larger cell, and are commonest in films with little Ga. We found no measured thermodynamic level or formation energy of this defect in an amorphous film, so those and their trends with composition are unchecked. In crystalline ZnO, each method makes the vacancy deep, with no stable +1 charge, as is observed. Its filled level's depth there was 32% (1.0 eV) less than its absorption peak's energy in HSE06, which misses our bar of 0.8 eV, and 9 to 11% less in DD-PBE0 and HISS. With no bar set, 53 neutral vacancies' filled levels in amorphous InGaZnO₄ were compared with the mean optical depths of states in two sorts of transistor, which were put down to vacancies only by comparison with DFT. On average HSE06's were 17 and 31% too shallow, DD-PBE0's 36 and 13% too deep, and HISS's within 15%. HSE06's gap of amorphous InGaZnO₄ is 21% under measured ones, and DD-PBE0's and HISS's are 8 to 9% over."], "members": [{"member": "cell 1, site 122 (Ga2Zn2)", "r²SCAN": -0.6, "HSE06": -0.84, "DD-PBE0": -1.36, "HISS": -1.14, "HSE06, relaxed": -0.86}, {"member": "cell 1, site 136 (Ga3)", "r²SCAN": -0.39, "HSE06": -0.63, "DD-PBE0": -1.14, "HISS": -0.96, "HSE06, relaxed": -0.65}, {"member": "cell 1, site 151 (Ga2Zn2)", "r²SCAN": -0.15, "HSE06": -0.4, "DD-PBE0": -0.92, "HISS": -0.72, "HSE06, relaxed": -0.43}, {"member": "cell 1, site 154 (Ga3)", "note": "Its defect led to a lower form of the cell.", "r²SCAN": -0.01, "HSE06": -0.24, "DD-PBE0": -0.74, "HISS": -0.54, "HSE06, relaxed": -0.24}, {"member": "cell 2, site 108 (Ga3)", "r²SCAN": -0.41, "HSE06": -0.69, "DD-PBE0": -1.23, "HISS": -1.07, "HSE06, relaxed": -0.71}, {"member": "cell 2, site 115 (Ga3)", "r²SCAN": -0.38, "HSE06": -0.61, "DD-PBE0": -1.12, "HISS": -0.89, "HSE06, relaxed": -0.63}, {"member": "cell 2, site 131 (Ga2Zn)", "r²SCAN": 0.01, "HSE06": -0.27, "DD-PBE0": -0.82, "HISS": -0.63, "HSE06, relaxed": -0.29}, {"member": "cell 2, site 161 (Ga3)", "note": "Its defect led to a lower form of the cell.", "r²SCAN": 0.01, "HSE06": -0.27, "DD-PBE0": -0.81, "HISS": -0.61, "HSE06, relaxed": -0.29}, {"member": "cell 3, site 145 (Ga3)", "note": "Its defect led to a lower form of the cell.", "r²SCAN": -0.67, "HSE06": -0.96, "DD-PBE0": -1.51, "HISS": -1.36, "HSE06, relaxed": -0.98}, {"member": "cell 3, site 147 (Ga3Zn)", "HSE06": -0.01, "HSE06, relaxed": -0.04}, {"member": "cell 3, site 162 (Ga3)", "r²SCAN": 0.2, "HSE06": -0.06, "DD-PBE0": -0.6, "HISS": -0.41, "HSE06, relaxed": -0.08}, {"member": "cell 3, site 92 (Ga3)", "HSE06": 0.0, "DD-PBE0": -0.51, "HISS": -0.32, "HSE06, relaxed": -0.03}, {"member": "cell 4, site 130 (Ga3)", "r²SCAN": -0.1, "HSE06": -0.37, "DD-PBE0": -0.91, "HISS": -0.76, "HSE06, relaxed": -0.39}, {"member": "cell 4, site 147 (Ga3)", "r²SCAN": 0.05, "HSE06": -0.18, "DD-PBE0": -0.7, "HISS": -0.5, "HSE06, relaxed": -0.19}, {"member": "cell 4, site 165 (Ga3)", "r²SCAN": -0.36, "HSE06": -0.63, "DD-PBE0": -1.18, "HISS": -0.96, "HSE06, relaxed": -0.65}, {"member": "cell 4, site 169 (Ga3)", "note": "Its defect led to a lower form of the cell.", "r²SCAN": -0.4, "HSE06": -0.59, "DD-PBE0": -1.06, "HISS": -0.83, "HSE06, relaxed": -0.61}, {"member": "cell 5, site 133 (Ga2Zn)", "r²SCAN": -0.26, "HSE06": -0.57, "DD-PBE0": -1.17, "HISS": -1.08, "HSE06, relaxed": -0.6}, {"member": "cell 5, site 145 (Ga3)", "r²SCAN": 0.4, "HSE06": 0.14, "DD-PBE0": -0.36, "HISS": -0.17, "HSE06, relaxed": 0.12}, {"member": "cell 5, site 72 (Ga3)", "r²SCAN": -0.8, "HSE06": -1.06, "DD-PBE0": -1.61, "HISS": -1.47, "HSE06, relaxed": -1.09}, {"member": "cell 5, site 85 (Ga3Zn)", "r²SCAN": 0.08, "HSE06": -0.16, "DD-PBE0": -0.68, "HISS": -0.5, "HSE06, relaxed": -0.19}, {"member": "cell 6, site 113 (Ga3)", "r²SCAN": -0.23, "HSE06": -0.5, "DD-PBE0": -1.05, "HISS": -0.91}, {"member": "cell 6, site 129 (GaZn2)", "r²SCAN": -0.26, "HSE06": -0.49, "DD-PBE0": -0.99, "HISS": -0.79, "HSE06, relaxed": -0.52}, {"member": "cell 6, site 141 (Ga2Zn)", "r²SCAN": -0.21, "HSE06": -0.45, "DD-PBE0": -0.97, "HISS": -0.76, "HSE06, relaxed": -0.48}, {"member": "cell 6, site 142 (Ga3)", "r²SCAN": 0.3, "HSE06": 0.08, "DD-PBE0": -0.46, "HISS": -0.27, "HSE06, relaxed": 0.05}, {"member": "cell 7, site 167 (Ga2Zn)", "r²SCAN": -0.51, "HSE06": -0.76, "DD-PBE0": -1.28, "HISS": -1.09, "HSE06, relaxed": -0.76}, {"member": "cell 7, site 171 (Ga2Zn)", "r²SCAN": -0.24, "HSE06": -0.51, "DD-PBE0": -1.03, "HISS": -0.86}, {"member": "cell 7, site 72 (Ga3)", "r²SCAN": -0.41, "HSE06": -0.7, "DD-PBE0": -1.25, "HISS": -1.08, "HSE06, relaxed": -0.73}, {"member": "cell 7, site 93 (Ga3)", "r²SCAN": -0.04, "HSE06": -0.28, "DD-PBE0": -0.78, "HISS": -0.58, "HSE06, relaxed": -0.31}, {"member": "cell 8, site 132 (Ga3)", "r²SCAN": -0.16, "HSE06": -0.42, "DD-PBE0": -0.93, "HISS": -0.71, "HSE06, relaxed": -0.45}, {"member": "cell 8, site 133 (Ga3)", "r²SCAN": 0.48, "HSE06": 0.26, "DD-PBE0": -0.24, "HISS": 0.03, "HSE06, relaxed": 0.23}, {"member": "cell 8, site 146 (Ga2Zn)", "r²SCAN": -0.57, "HSE06": -0.84, "DD-PBE0": -1.39, "HISS": -1.26, "HSE06, relaxed": -0.86}, {"member": "cell 8, site 161 (Ga2Zn)", "r²SCAN": 0.25, "HSE06": 0.02, "DD-PBE0": -0.49, "HISS": -0.28, "HSE06, relaxed": 0.0}]}, {"quantity": "the level (+2/0) from the conduction edge with both charges at the chosen site, before any settling elsewhere, in eV", "methods_and_checks": ["Plane-wave PAW DFT, in periodic amorphous cells of about 72 metal atoms that a learned potential quenched and r²SCAN relaxed. r²SCAN found the structures, and the hybrids are single points there. DD-PBE0 has 1/ε∞ of exact exchange, and HISS is a double range-separated hybrid. \"HSE06, relaxed\" is no single point, but has each structure converged again in HSE06. At each charge DFT relaxed starting structures about the site, and for a full shell that stayed there a learned potential proposed more. The lowest form at the site was taken, which needn't be the lowest in the cell. Where hops were searched, it then settled, step by step, into any lower minimum that it reaches with its electrons kept, either over less than 0.2 eV or, if that minimum is no hop away, by a way no higher than its lowest hop. Values are for the settled form unless they say otherwise. A vacancy lies at that O site of the perfect film which is left over when all O are matched to those by the least movement, so it can move while trapped electrons stay on some of the same metals. An ionised one often settles at another site, and its main level then includes that move. Annealing, which wasn't done, would let an ionised one find lower sites and the glass close up further about it, and so raise its levels. A formation energy has the Fermi level at the conduction edge, counts O from ½O₂ and H from ½H₂ at rest, and has Kumagai and Oba's correction for a charge's images. A level (q/q′) is the Fermi level at which those charges tie. Levels are counted from the same method's conduction edge in the perfect cell, with its atoms at rest, so a negative one is in the gap and a positive one in the band. A site that has no such form, as one that traps nothing, has no value. From each method's conduction edge, 29 levels lay on average 0.57 eV higher in r²SCAN than in the RPA with G₀W₀'s edge, and 0.40 higher in HSE06 (19 and 14% of G₀W₀'s gap). DD-PBE0's and HISS's differed from the RPA's by 2 and 5% of it (root mean squares), though their gaps are 17% wider. In a larger sample r²SCAN's offset from the RPA was about 60% greater in Ga₂O₃ than in In-rich films, and HSE06's 35% (from seven and eight levels), so both probably understate a fall in levels with Ga. Shallow forms may ionise in a larger cell, and are commonest in films with little Ga. We found no measured thermodynamic level or formation energy of this defect in an amorphous film, so those and their trends with composition are unchecked. In crystalline ZnO, each method makes the vacancy deep, with no stable +1 charge, as is observed. Its filled level's depth there was 32% (1.0 eV) less than its absorption peak's energy in HSE06, which misses our bar of 0.8 eV, and 9 to 11% less in DD-PBE0 and HISS. With no bar set, 53 neutral vacancies' filled levels in amorphous InGaZnO₄ were compared with the mean optical depths of states in two sorts of transistor, which were put down to vacancies only by comparison with DFT. On average HSE06's were 17 and 31% too shallow, DD-PBE0's 36 and 13% too deep, and HISS's within 15%. HSE06's gap of amorphous InGaZnO₄ is 21% under measured ones, and DD-PBE0's and HISS's are 8 to 9% over."], "members": [{"member": "cell 1, site 122 (Ga2Zn2)", "r²SCAN": -0.47, "HSE06": -0.73, "DD-PBE0": -1.28, "HISS": -1.12, "HSE06, relaxed": -0.74}, {"member": "cell 1, site 136 (Ga3)", "r²SCAN": -0.86, "HSE06": -1.11, "DD-PBE0": -1.62, "HISS": -1.44, "HSE06, relaxed": -1.13}, {"member": "cell 1, site 151 (Ga2Zn2)", "r²SCAN": -0.55, "HSE06": -0.85, "DD-PBE0": -1.41, "HISS": -1.29, "HSE06, relaxed": -0.86}, {"member": "cell 1, site 154 (Ga3)", "note": "Its defect led to a lower form of the cell.", "r²SCAN": -0.67, "HSE06": -0.92, "DD-PBE0": -1.42, "HISS": -1.21, "HSE06, relaxed": -0.93}, {"member": "cell 2, site 115 (Ga3)", "r²SCAN": -0.66, "HSE06": -0.91, "DD-PBE0": -1.43, "HISS": -1.23, "HSE06, relaxed": -0.94}, {"member": "cell 2, site 131 (Ga2Zn)", "r²SCAN": 0.01, "HSE06": -0.27, "DD-PBE0": -0.82, "HISS": -0.63, "HSE06, relaxed": -0.29}, {"member": "cell 2, site 161 (Ga3)", "note": "Its defect led to a lower form of the cell.", "r²SCAN": -0.29, "HSE06": -0.56, "DD-PBE0": -1.09, "HISS": -0.9, "HSE06, relaxed": -0.59}, {"member": "cell 3, site 145 (Ga3)", "note": "Its defect led to a lower form of the cell.", "r²SCAN": -0.08, "HSE06": -0.36, "DD-PBE0": -0.87, "HISS": -0.64, "HSE06, relaxed": -0.38}, {"member": "cell 3, site 147 (Ga3Zn)", "r²SCAN": -0.72, "HSE06": -1.0, "DD-PBE0": -1.55, "HISS": -1.36, "HSE06, relaxed": -1.03}, {"member": "cell 3, site 162 (Ga3)", "r²SCAN": -0.11, "HSE06": -0.39, "DD-PBE0": -0.93, "HISS": -0.74, "HSE06, relaxed": -0.41}, {"member": "cell 3, site 92 (Ga3)", "r²SCAN": -0.85, "HSE06": -1.1, "DD-PBE0": -1.62, "HISS": -1.48, "HSE06, relaxed": -1.12}, {"member": "cell 4, site 130 (Ga3)", "r²SCAN": -0.58, "HSE06": -0.85, "DD-PBE0": -1.38, "HISS": -1.25, "HSE06, relaxed": -0.87}, {"member": "cell 4, site 147 (Ga3)", "r²SCAN": -0.37, "HSE06": -0.64, "DD-PBE0": -1.18, "HISS": -1.05, "HSE06, relaxed": -0.65}, {"member": "cell 4, site 165 (Ga3)", "r²SCAN": -0.03, "HSE06": -0.32, "DD-PBE0": -0.9, "HISS": -0.74, "HSE06, relaxed": -0.34}, {"member": "cell 4, site 169 (Ga3)", "note": "Its defect led to a lower form of the cell.", "r²SCAN": -0.4, "HSE06": -0.59, "DD-PBE0": -1.06, "HISS": -0.83, "HSE06, relaxed": -0.61}, {"member": "cell 5, site 133 (Ga2Zn)", "r²SCAN": -0.39, "HSE06": -0.69, "DD-PBE0": -1.24, "HISS": -1.11, "HSE06, relaxed": -0.72}, {"member": "cell 5, site 145 (Ga3)", "r²SCAN": -0.07, "HSE06": -0.32, "DD-PBE0": -0.85, "HISS": -0.7, "HSE06, relaxed": -0.36}, {"member": "cell 5, site 72 (Ga3)", "r²SCAN": -0.41, "HSE06": -0.74, "DD-PBE0": -1.33, "HISS": -1.26, "HSE06, relaxed": -0.75}, {"member": "cell 5, site 85 (Ga3Zn)", "r²SCAN": -0.4, "HSE06": -0.63, "DD-PBE0": -1.12, "HISS": -0.91, "HSE06, relaxed": -0.64}, {"member": "cell 6, site 113 (Ga3)", "r²SCAN": -1.0, "HSE06": -1.26, "DD-PBE0": -1.82, "HISS": -1.74, "HSE06, relaxed": -1.28}, {"member": "cell 6, site 129 (GaZn2)", "r²SCAN": -0.37, "HSE06": -0.61, "DD-PBE0": -1.12, "HISS": -0.97, "HSE06, relaxed": -0.64}, {"member": "cell 6, site 141 (Ga2Zn)", "r²SCAN": -0.47, "HSE06": -0.68, "DD-PBE0": -1.16, "HISS": -0.9, "HSE06, relaxed": -0.71}, {"member": "cell 6, site 142 (Ga3)", "r²SCAN": -0.72, "HSE06": -1.07, "DD-PBE0": -1.66, "HISS": -1.6, "HSE06, relaxed": -1.09}, {"member": "cell 7, site 167 (Ga2Zn)", "r²SCAN": -0.69, "HSE06": -0.95, "DD-PBE0": -1.48, "HISS": -1.32, "HSE06, relaxed": -0.97}, {"member": "cell 7, site 171 (Ga2Zn)", "r²SCAN": -0.36, "HSE06": -0.68, "DD-PBE0": -1.23, "HISS": -1.1, "HSE06, relaxed": -0.69}, {"member": "cell 7, site 72 (Ga3)", "r²SCAN": -0.18, "HSE06": -0.47, "DD-PBE0": -1.01, "HISS": -0.8, "HSE06, relaxed": -0.5}, {"member": "cell 7, site 93 (Ga3)", "r²SCAN": 0.07, "HSE06": -0.17, "DD-PBE0": -0.67, "HISS": -0.45, "HSE06, relaxed": -0.19}, {"member": "cell 8, site 132 (Ga3)", "r²SCAN": 0.1, "HSE06": -0.14, "DD-PBE0": -0.68, "HISS": -0.49, "HSE06, relaxed": -0.17}, {"member": "cell 8, site 146 (Ga2Zn)", "r²SCAN": -0.31, "HSE06": -0.57, "DD-PBE0": -1.09, "HISS": -0.91, "HSE06, relaxed": -0.59}, {"member": "cell 8, site 161 (Ga2Zn)", "r²SCAN": -0.61, "HSE06": -0.87, "DD-PBE0": -1.41, "HISS": -1.25, "HSE06, relaxed": -0.88}], "agreement": {"margin": 0.05, "all methods": {"on_each_member's_sign": {"agree": 26, "disagree": 2, "too_close_to_tell": 2}, "on_each_pair's_order": {"agree": 357, "disagree": 12, "too_close_to_tell": 66}}, "HSE06 against r²SCAN": {"on_each_member's_sign": {"agree": 26, "disagree": 2, "too_close_to_tell": 2}, "on_each_pair's_order": {"agree": 375, "disagree": 1, "too_close_to_tell": 59}, "mean_difference": -0.267, "mean_absolute_difference_as_percent_of_the_mean_size": 62.6, "mean_absolute_difference_in_changes_between_members_as_percent_of_their_mean_size": 10.9}, "DD-PBE0 against r²SCAN": {"on_each_member's_sign": {"agree": 26, "disagree": 2, "too_close_to_tell": 2}, "on_each_pair's_order": {"agree": 364, "disagree": 3, "too_close_to_tell": 68}, "mean_difference": -0.8, "mean_absolute_difference_as_percent_of_the_mean_size": 187.4, "mean_absolute_difference_in_changes_between_members_as_percent_of_their_mean_size": 20.0}, "HISS against r²SCAN": {"on_each_member's_sign": {"agree": 26, "disagree": 2, "too_close_to_tell": 2}, "on_each_pair's_order": {"agree": 360, "disagree": 12, "too_close_to_tell": 63}, "mean_difference": -0.633, "mean_absolute_difference_as_percent_of_the_mean_size": 148.3, "mean_absolute_difference_in_changes_between_members_as_percent_of_their_mean_size": 33.2}, "HSE06, relaxed against r²SCAN": {"on_each_member's_sign": {"agree": 26, "disagree": 2, "too_close_to_tell": 2}, "on_each_pair's_order": {"agree": 376, "disagree": 0, "too_close_to_tell": 59}, "mean_difference": -0.288, "mean_absolute_difference_as_percent_of_the_mean_size": 67.4, "mean_absolute_difference_in_changes_between_members_as_percent_of_their_mean_size": 10.7}}}, {"quantity": "the formation energy at charge +2, in eV", "methods_and_checks": ["Plane-wave PAW DFT, in periodic amorphous cells of about 72 metal atoms that a learned potential quenched and r²SCAN relaxed. r²SCAN found the structures, and the hybrids are single points there. DD-PBE0 has 1/ε∞ of exact exchange, and HISS is a double range-separated hybrid. \"HSE06, relaxed\" is no single point, but has each structure converged again in HSE06. At each charge DFT relaxed starting structures about the site, and for a full shell that stayed there a learned potential proposed more. The lowest form at the site was taken, which needn't be the lowest in the cell. Where hops were searched, it then settled, step by step, into any lower minimum that it reaches with its electrons kept, either over less than 0.2 eV or, if that minimum is no hop away, by a way no higher than its lowest hop. Values are for the settled form unless they say otherwise. A vacancy lies at that O site of the perfect film which is left over when all O are matched to those by the least movement, so it can move while trapped electrons stay on some of the same metals. An ionised one often settles at another site, and its main level then includes that move. Annealing, which wasn't done, would let an ionised one find lower sites and the glass close up further about it, and so raise its levels. A formation energy has the Fermi level at the conduction edge, counts O from ½O₂ and H from ½H₂ at rest, and has Kumagai and Oba's correction for a charge's images. A level (q/q′) is the Fermi level at which those charges tie. Levels are counted from the same method's conduction edge in the perfect cell, with its atoms at rest, so a negative one is in the gap and a positive one in the band. A site that has no such form, as one that traps nothing, has no value. From each method's conduction edge, 29 levels lay on average 0.57 eV higher in r²SCAN than in the RPA with G₀W₀'s edge, and 0.40 higher in HSE06 (19 and 14% of G₀W₀'s gap). DD-PBE0's and HISS's differed from the RPA's by 2 and 5% of it (root mean squares), though their gaps are 17% wider. In a larger sample r²SCAN's offset from the RPA was about 60% greater in Ga₂O₃ than in In-rich films, and HSE06's 35% (from seven and eight levels), so both probably understate a fall in levels with Ga. Shallow forms may ionise in a larger cell, and are commonest in films with little Ga. We found no measured thermodynamic level or formation energy of this defect in an amorphous film, so those and their trends with composition are unchecked. In crystalline ZnO, each method makes the vacancy deep, with no stable +1 charge, as is observed. Its filled level's depth there was 32% (1.0 eV) less than its absorption peak's energy in HSE06, which misses our bar of 0.8 eV, and 9 to 11% less in DD-PBE0 and HISS. With no bar set, 53 neutral vacancies' filled levels in amorphous InGaZnO₄ were compared with the mean optical depths of states in two sorts of transistor, which were put down to vacancies only by comparison with DFT. On average HSE06's were 17 and 31% too shallow, DD-PBE0's 36 and 13% too deep, and HISS's within 15%. HSE06's gap of amorphous InGaZnO₄ is 21% under measured ones, and DD-PBE0's and HISS's are 8 to 9% over."], "members": [{"member": "cell 1, site 122 (Ga2Zn2)", "r²SCAN": 5.26, "HSE06": 5.62, "DD-PBE0": 6.82, "HISS": 6.79, "HSE06, relaxed": 5.63}, {"member": "cell 1, site 136 (Ga3)", "note": "Its own metals are GaZn2.", "r²SCAN": 3.69, "HSE06": 4.01, "DD-PBE0": 5.16, "HISS": 5.09, "HSE06, relaxed": 4.06}, {"member": "cell 1, site 151 (Ga2Zn2)", "note": "Its own metals are Ga4.", "r²SCAN": 4.05, "HSE06": 4.38, "DD-PBE0": 5.55, "HISS": 5.41, "HSE06, relaxed": 4.42}, {"member": "cell 1, site 154 (Ga3)", "note": "Its defect led to a lower form of the cell.", "r²SCAN": 5.09, "HSE06": 5.4, "DD-PBE0": 6.49, "HISS": 6.31, "HSE06, relaxed": 5.42}, {"member": "cell 2, site 108 (Ga3)", "note": "Its own metals are Ga3Zn.", "r²SCAN": 4.14, "HSE06": 4.5, "DD-PBE0": 5.69, "HISS": 5.59, "HSE06, relaxed": 4.56}, {"member": "cell 2, site 115 (Ga3)", "r²SCAN": 5.1, "HSE06": 5.42, "DD-PBE0": 6.54, "HISS": 6.37, "HSE06, relaxed": 5.47}, {"member": "cell 2, site 131 (Ga2Zn)", "r²SCAN": 3.91, "HSE06": 4.29, "DD-PBE0": 5.5, "HISS": 5.38, "HSE06, relaxed": 4.33}, {"member": "cell 2, site 161 (Ga3)", "note": "Its own metals are Ga3Zn. Its defect led to a lower form of the cell.", "r²SCAN": 4.18, "HSE06": 4.55, "DD-PBE0": 5.72, "HISS": 5.65, "HSE06, relaxed": 4.59}, {"member": "cell 3, site 145 (Ga3)", "note": "Its defect led to a lower form of the cell.", "r²SCAN": 4.33, "HSE06": 4.68, "DD-PBE0": 5.85, "HISS": 5.72, "HSE06, relaxed": 4.71}, {"member": "cell 3, site 147 (Ga3Zn)", "note": "Its own metals are Ga2Zn2.", "r²SCAN": 4.38, "HSE06": 4.7, "DD-PBE0": 5.86, "HISS": 5.7, "HSE06, relaxed": 4.76}, {"member": "cell 3, site 162 (Ga3)", "r²SCAN": 4.5, "HSE06": 4.86, "DD-PBE0": 6.01, "HISS": 5.88, "HSE06, relaxed": 4.91}, {"member": "cell 3, site 92 (Ga3)", "r²SCAN": 3.82, "HSE06": 4.08, "DD-PBE0": 5.2, "HISS": 5.05, "HSE06, relaxed": 4.14}, {"member": "cell 4, site 130 (Ga3)", "r²SCAN": 3.94, "HSE06": 4.2, "DD-PBE0": 5.35, "HISS": 5.21, "HSE06, relaxed": 4.22}, {"member": "cell 4, site 147 (Ga3)", "r²SCAN": 3.75, "HSE06": 4.01, "DD-PBE0": 5.12, "HISS": 4.9, "HSE06, relaxed": 4.02}, {"member": "cell 4, site 165 (Ga3)", "r²SCAN": 4.09, "HSE06": 4.54, "DD-PBE0": 5.84, "HISS": 5.86, "HSE06, relaxed": 4.57}, {"member": "cell 4, site 169 (Ga3)", "note": "Its defect led to a lower form of the cell.", "r²SCAN": 4.11, "HSE06": 4.43, "DD-PBE0": 5.5, "HISS": 5.35, "HSE06, relaxed": 4.47}, {"member": "cell 5, site 133 (Ga2Zn)", "r²SCAN": 4.31, "HSE06": 4.66, "DD-PBE0": 5.81, "HISS": 5.68, "HSE06, relaxed": 4.74}, {"member": "cell 5, site 145 (Ga3)", "note": "Its own metals are Ga3Zn.", "r²SCAN": 3.35, "HSE06": 3.64, "DD-PBE0": 4.79, "HISS": 4.62, "HSE06, relaxed": 3.69}, {"member": "cell 5, site 72 (Ga3)", "r²SCAN": 5.14, "HSE06": 5.66, "DD-PBE0": 6.96, "HISS": 7.16, "HSE06, relaxed": 5.7}, {"member": "cell 5, site 85 (Ga3Zn)", "note": "Its own metals are Ga3.", "r²SCAN": 4.94, "HSE06": 5.23, "DD-PBE0": 6.36, "HISS": 6.31, "HSE06, relaxed": 5.26}, {"member": "cell 6, site 113 (Ga3)", "r²SCAN": 4.13, "HSE06": 4.46, "DD-PBE0": 5.62, "HISS": 5.51, "HSE06, relaxed": 4.5}, {"member": "cell 6, site 129 (GaZn2)", "note": "Its own metals are Ga3.", "r²SCAN": 4.54, "HSE06": 4.95, "DD-PBE0": 6.14, "HISS": 6.23, "HSE06, relaxed": 5.0}, {"member": "cell 6, site 141 (Ga2Zn)", "note": "Its own metals are Ga3.", "r²SCAN": 4.36, "HSE06": 4.72, "DD-PBE0": 5.89, "HISS": 5.82, "HSE06, relaxed": 4.77}, {"member": "cell 6, site 142 (Ga3)", "r²SCAN": 5.28, "HSE06": 5.87, "DD-PBE0": 7.18, "HISS": 7.36, "HSE06, relaxed": 5.92}, {"member": "cell 7, site 167 (Ga2Zn)", "r²SCAN": 4.56, "HSE06": 4.92, "DD-PBE0": 6.12, "HISS": 6.07, "HSE06, relaxed": 4.97}, {"member": "cell 7, site 171 (Ga2Zn)", "r²SCAN": 5.3, "HSE06": 5.75, "DD-PBE0": 6.95, "HISS": 6.95, "HSE06, relaxed": 5.78}, {"member": "cell 7, site 72 (Ga3)", "r²SCAN": 4.25, "HSE06": 4.62, "DD-PBE0": 5.8, "HISS": 5.65, "HSE06, relaxed": 4.68}, {"member": "cell 7, site 93 (Ga3)", "r²SCAN": 3.42, "HSE06": 3.74, "DD-PBE0": 4.86, "HISS": 4.71, "HSE06, relaxed": 3.79}, {"member": "cell 8, site 132 (Ga3)", "note": "Its own metals are Ga2Zn.", "r²SCAN": 4.36, "HSE06": 4.72, "DD-PBE0": 5.86, "HISS": 5.69, "HSE06, relaxed": 4.77}, {"member": "cell 8, site 133 (Ga3)", "r²SCAN": 3.68, "HSE06": 3.96, "DD-PBE0": 5.12, "HISS": 4.94, "HSE06, relaxed": 4.01}, {"member": "cell 8, site 146 (Ga2Zn)", "r²SCAN": 4.36, "HSE06": 4.7, "DD-PBE0": 5.9, "HISS": 5.84, "HSE06, relaxed": 4.75}, {"member": "cell 8, site 161 (Ga2Zn)", "r²SCAN": 5.02, "HSE06": 5.36, "DD-PBE0": 6.53, "HISS": 6.48, "HSE06, relaxed": 5.38}], "agreement": {"margin": 0.05, "all methods": {"on_each_member's_sign": {"agree": 32, "disagree": 0}, "on_each_pair's_order": {"agree": 433, "disagree": 12, "too_close_to_tell": 51}}, "HSE06 against r²SCAN": {"on_each_member's_sign": {"agree": 32, "disagree": 0}, "on_each_pair's_order": {"agree": 455, "disagree": 0, "too_close_to_tell": 41}, "mean_difference": 0.353, "mean_absolute_difference_as_percent_of_the_mean_size": 8.1, "mean_absolute_difference_in_changes_between_members_as_percent_of_their_mean_size": 11.6}, "DD-PBE0 against r²SCAN": {"on_each_member's_sign": {"agree": 32, "disagree": 0}, "on_each_pair's_order": {"agree": 443, "disagree": 2, "too_close_to_tell": 51}, "mean_difference": 1.52, "mean_absolute_difference_as_percent_of_the_mean_size": 35.0, "mean_absolute_difference_in_changes_between_members_as_percent_of_their_mean_size": 19.9}, "HISS against r²SCAN": {"on_each_member's_sign": {"agree": 32, "disagree": 0}, "on_each_pair's_order": {"agree": 434, "disagree": 12, "too_close_to_tell": 50}, "mean_difference": 1.44, "mean_absolute_difference_as_percent_of_the_mean_size": 33.0, "mean_absolute_difference_in_changes_between_members_as_percent_of_their_mean_size": 34.7}, "HSE06, relaxed against r²SCAN": {"on_each_member's_sign": {"agree": 32, "disagree": 0}, "on_each_pair's_order": {"agree": 455, "disagree": 1, "too_close_to_tell": 40}, "mean_difference": 0.395, "mean_absolute_difference_as_percent_of_the_mean_size": 9.1, "mean_absolute_difference_in_changes_between_members_as_percent_of_their_mean_size": 12.3}}}, {"quantity": "the formation energy at charge 0, in eV", "methods_and_checks": ["Plane-wave PAW DFT, in periodic amorphous cells of about 72 metal atoms that a learned potential quenched and r²SCAN relaxed. r²SCAN found the structures, and the hybrids are single points there. DD-PBE0 has 1/ε∞ of exact exchange, and HISS is a double range-separated hybrid. \"HSE06, relaxed\" is no single point, but has each structure converged again in HSE06. At each charge DFT relaxed starting structures about the site, and for a full shell that stayed there a learned potential proposed more. The lowest form at the site was taken, which needn't be the lowest in the cell. Where hops were searched, it then settled, step by step, into any lower minimum that it reaches with its electrons kept, either over less than 0.2 eV or, if that minimum is no hop away, by a way no higher than its lowest hop. Values are for the settled form unless they say otherwise. A vacancy lies at that O site of the perfect film which is left over when all O are matched to those by the least movement, so it can move while trapped electrons stay on some of the same metals. An ionised one often settles at another site, and its main level then includes that move. Annealing, which wasn't done, would let an ionised one find lower sites and the glass close up further about it, and so raise its levels. A formation energy has the Fermi level at the conduction edge, counts O from ½O₂ and H from ½H₂ at rest, and has Kumagai and Oba's correction for a charge's images. A level (q/q′) is the Fermi level at which those charges tie. Levels are counted from the same method's conduction edge in the perfect cell, with its atoms at rest, so a negative one is in the gap and a positive one in the band. A site that has no such form, as one that traps nothing, has no value. From each method's conduction edge, 29 levels lay on average 0.57 eV higher in r²SCAN than in the RPA with G₀W₀'s edge, and 0.40 higher in HSE06 (19 and 14% of G₀W₀'s gap). DD-PBE0's and HISS's differed from the RPA's by 2 and 5% of it (root mean squares), though their gaps are 17% wider. In a larger sample r²SCAN's offset from the RPA was about 60% greater in Ga₂O₃ than in In-rich films, and HSE06's 35% (from seven and eight levels), so both probably understate a fall in levels with Ga. Shallow forms may ionise in a larger cell, and are commonest in films with little Ga. We found no measured thermodynamic level or formation energy of this defect in an amorphous film, so those and their trends with composition are unchecked. In crystalline ZnO, each method makes the vacancy deep, with no stable +1 charge, as is observed. Its filled level's depth there was 32% (1.0 eV) less than its absorption peak's energy in HSE06, which misses our bar of 0.8 eV, and 9 to 11% less in DD-PBE0 and HISS. With no bar set, 53 neutral vacancies' filled levels in amorphous InGaZnO₄ were compared with the mean optical depths of states in two sorts of transistor, which were put down to vacancies only by comparison with DFT. On average HSE06's were 17 and 31% too shallow, DD-PBE0's 36 and 13% too deep, and HISS's within 15%. HSE06's gap of amorphous InGaZnO₄ is 21% under measured ones, and DD-PBE0's and HISS's are 8 to 9% over."], "members": [{"member": "cell 1, site 122 (Ga2Zn2)", "r²SCAN": 4.31, "HSE06": 4.15, "DD-PBE0": 4.26, "HISS": 4.55, "HSE06, relaxed": 4.15}, {"member": "cell 1, site 136 (Ga3)", "r²SCAN": 4.19, "HSE06": 4.04, "DD-PBE0": 4.21, "HISS": 4.58, "HSE06, relaxed": 4.04}, {"member": "cell 1, site 151 (Ga2Zn2)", "r²SCAN": 4.11, "HSE06": 3.89, "DD-PBE0": 3.99, "HISS": 4.15, "HSE06, relaxed": 3.89}, {"member": "cell 1, site 154 (Ga3)", "note": "Its defect led to a lower form of the cell.", "r²SCAN": 3.74, "HSE06": 3.56, "DD-PBE0": 3.65, "HISS": 3.88, "HSE06, relaxed": 3.56}, {"member": "cell 2, site 108 (Ga3)", "r²SCAN": 3.31, "HSE06": 3.13, "DD-PBE0": 3.23, "HISS": 3.44, "HSE06, relaxed": 3.13}, {"member": "cell 2, site 115 (Ga3)", "r²SCAN": 3.79, "HSE06": 3.6, "DD-PBE0": 3.68, "HISS": 3.91, "HSE06, relaxed": 3.59}, {"member": "cell 2, site 131 (Ga2Zn)", "r²SCAN": 3.93, "HSE06": 3.75, "DD-PBE0": 3.86, "HISS": 4.13, "HSE06, relaxed": 3.75}, {"member": "cell 2, site 161 (Ga3)", "note": "Its defect led to a lower form of the cell.", "r²SCAN": 4.19, "HSE06": 4.0, "DD-PBE0": 4.11, "HISS": 4.43, "HSE06, relaxed": 4.0}, {"member": "cell 3, site 145 (Ga3)", "note": "Its defect led to a lower form of the cell.", "r²SCAN": 4.16, "HSE06": 3.97, "DD-PBE0": 4.11, "HISS": 4.44, "HSE06, relaxed": 3.96}, {"member": "cell 3, site 147 (Ga3Zn)", "r²SCAN": 4.51, "HSE06": 4.31, "DD-PBE0": 4.4, "HISS": 4.64, "HSE06, relaxed": 4.31}, {"member": "cell 3, site 162 (Ga3)", "r²SCAN": 4.35, "HSE06": 4.14, "DD-PBE0": 4.24, "HISS": 4.53, "HSE06, relaxed": 4.15}, {"member": "cell 3, site 92 (Ga3)", "r²SCAN": 4.27, "HSE06": 4.09, "DD-PBE0": 4.17, "HISS": 4.42, "HSE06, relaxed": 4.08}, {"member": "cell 4, site 130 (Ga3)", "r²SCAN": 3.57, "HSE06": 3.4, "DD-PBE0": 3.52, "HISS": 3.78, "HSE06, relaxed": 3.4}, {"member": "cell 4, site 147 (Ga3)", "r²SCAN": 3.85, "HSE06": 3.64, "DD-PBE0": 3.73, "HISS": 3.9, "HSE06, relaxed": 3.64}, {"member": "cell 4, site 165 (Ga3)", "r²SCAN": 4.03, "HSE06": 3.89, "DD-PBE0": 4.04, "HISS": 4.39, "HSE06, relaxed": 3.89}, {"member": "cell 4, site 169 (Ga3)", "note": "Its defect led to a lower form of the cell.", "r²SCAN": 3.32, "HSE06": 3.25, "DD-PBE0": 3.38, "HISS": 3.69, "HSE06, relaxed": 3.24}, {"member": "cell 5, site 133 (Ga2Zn)", "r²SCAN": 3.66, "HSE06": 3.37, "DD-PBE0": 3.38, "HISS": 3.48, "HSE06, relaxed": 3.38}, {"member": "cell 5, site 145 (Ga3)", "r²SCAN": 3.99, "HSE06": 3.75, "DD-PBE0": 3.82, "HISS": 3.94, "HSE06, relaxed": 3.75}, {"member": "cell 5, site 72 (Ga3)", "r²SCAN": 4.32, "HSE06": 4.19, "DD-PBE0": 4.3, "HISS": 4.65, "HSE06, relaxed": 4.19}, {"member": "cell 5, site 85 (Ga3Zn)", "r²SCAN": 4.24, "HSE06": 4.09, "DD-PBE0": 4.21, "HISS": 4.47, "HSE06, relaxed": 4.1}, {"member": "cell 6, site 113 (Ga3)", "r²SCAN": 3.68, "HSE06": 3.46, "DD-PBE0": 3.52, "HISS": 3.7, "HSE06, relaxed": 3.45}, {"member": "cell 6, site 129 (GaZn2)", "r²SCAN": 3.93, "HSE06": 3.76, "DD-PBE0": 3.86, "HISS": 4.11, "HSE06, relaxed": 3.76}, {"member": "cell 6, site 141 (Ga2Zn)", "r²SCAN": 3.7, "HSE06": 3.55, "DD-PBE0": 3.68, "HISS": 3.99, "HSE06, relaxed": 3.55}, {"member": "cell 6, site 142 (Ga3)", "r²SCAN": 3.84, "HSE06": 3.74, "DD-PBE0": 3.87, "HISS": 4.15, "HSE06, relaxed": 3.73}, {"member": "cell 7, site 167 (Ga2Zn)", "r²SCAN": 3.18, "HSE06": 3.02, "DD-PBE0": 3.15, "HISS": 3.43, "HSE06, relaxed": 3.02}, {"member": "cell 7, site 171 (Ga2Zn)", "r²SCAN": 4.57, "HSE06": 4.4, "DD-PBE0": 4.49, "HISS": 4.75, "HSE06, relaxed": 4.39}, {"member": "cell 7, site 72 (Ga3)", "r²SCAN": 3.89, "HSE06": 3.68, "DD-PBE0": 3.79, "HISS": 4.06, "HSE06, relaxed": 3.67}, {"member": "cell 7, site 93 (Ga3)", "r²SCAN": 4.02, "HSE06": 3.79, "DD-PBE0": 3.87, "HISS": 4.13, "HSE06, relaxed": 3.79}, {"member": "cell 8, site 132 (Ga3)", "r²SCAN": 4.59, "HSE06": 4.41, "DD-PBE0": 4.51, "HISS": 4.77, "HSE06, relaxed": 4.4}, {"member": "cell 8, site 133 (Ga3)", "r²SCAN": 4.72, "HSE06": 4.54, "DD-PBE0": 4.65, "HISS": 4.91, "HSE06, relaxed": 4.54}, {"member": "cell 8, site 146 (Ga2Zn)", "r²SCAN": 3.74, "HSE06": 3.57, "DD-PBE0": 3.71, "HISS": 4.02, "HSE06, relaxed": 3.56}, {"member": "cell 8, site 161 (Ga2Zn)", "r²SCAN": 3.8, "HSE06": 3.62, "DD-PBE0": 3.71, "HISS": 3.98, "HSE06, relaxed": 3.61}], "agreement": {"margin": 0.05, "all methods": {"on_each_member's_sign": {"agree": 32, "disagree": 0}, "on_each_pair's_order": {"agree": 413, "disagree": 14, "too_close_to_tell": 69}}, "HSE06 against r²SCAN": {"on_each_member's_sign": {"agree": 32, "disagree": 0}, "on_each_pair's_order": {"agree": 445, "disagree": 0, "too_close_to_tell": 51}, "mean_difference": -0.18, "mean_absolute_difference_as_percent_of_the_mean_size": 4.5, "mean_absolute_difference_in_changes_between_members_as_percent_of_their_mean_size": 10.1}, "DD-PBE0 against r²SCAN": {"on_each_member's_sign": {"agree": 32, "disagree": 0}, "on_each_pair's_order": {"agree": 437, "disagree": 1, "too_close_to_tell": 58}, "mean_difference": -0.075, "mean_absolute_difference_as_percent_of_the_mean_size": 2.1, "mean_absolute_difference_in_changes_between_members_as_percent_of_their_mean_size": 16.5}, "HISS against r²SCAN": {"on_each_member's_sign": {"agree": 32, "disagree": 0}, "on_each_pair's_order": {"agree": 417, "disagree": 13, "too_close_to_tell": 66}, "mean_difference": 0.184, "mean_absolute_difference_as_percent_of_the_mean_size": 5.0, "mean_absolute_difference_in_changes_between_members_as_percent_of_their_mean_size": 31.0}, "HSE06, relaxed against r²SCAN": {"on_each_member's_sign": {"agree": 32, "disagree": 0}, "on_each_pair's_order": {"agree": 444, "disagree": 0, "too_close_to_tell": 52}, "mean_difference": -0.182, "mean_absolute_difference_as_percent_of_the_mean_size": 4.6, "mean_absolute_difference_in_changes_between_members_as_percent_of_their_mean_size": 10.1}}}, {"quantity": "the barrier of the lowest hop found at charge +2 (the vacancy moves), in eV", "methods_and_checks": ["Plane-wave PAW DFT, in periodic amorphous cells of about 72 metal atoms that a learned potential quenched and r²SCAN relaxed. r²SCAN found the structures, and the hybrids are single points there. DD-PBE0 has 1/ε∞ of exact exchange, and HISS is a double range-separated hybrid. \"HSE06, relaxed\" is no single point, but has each structure converged again in HSE06. At each charge DFT relaxed starting structures about the site, and for a full shell that stayed there a learned potential proposed more. The lowest form at the site was taken, which needn't be the lowest in the cell. Where hops were searched, it then settled, step by step, into any lower minimum that it reaches with its electrons kept, either over less than 0.2 eV or, if that minimum is no hop away, by a way no higher than its lowest hop. Values are for the settled form unless they say otherwise. A vacancy lies at that O site of the perfect film which is left over when all O are matched to those by the least movement, so it can move while trapped electrons stay on some of the same metals. An ionised one often settles at another site, and its main level then includes that move. Annealing, which wasn't done, would let an ionised one find lower sites and the glass close up further about it, and so raise its levels. A hop moves an O or H by over 1.5 Å to another site, or changes what an H is bonded to. It keeps any trapped electrons at every minimum and saddle on its way, and in r²SCAN has a barrier back of at least 0.15 eV. Its barrier is r²SCAN's highest saddle over the start, with no zero-point energy or correction for images. Where it has several, those within 0.1 eV of that one were tested too, and some lower ones, as where its prefactor is large. Its rate adds the waiting time over any of them that lengthens the wait by a quarter or more in some method. An untested one may still be the slowest. A rate is along that one way, and counts no time in any minimum but the start. A hop's end may fall further. A single hop may be undone, so these aren't the activation energies of diffusion. A hop is a site's lowest of its sort in r²SCAN, even where the defect would sooner ionise. A site has no value where none of that sort was converged, and may have none where its search suggests a lower one, so those that have one needn't be typical. Nor has it one in a method in which the hop is shallow, with a filled level at its start or a counted saddle over the conduction edge or within 0.3 eV of it. Against the RPA at the same structures, 36 barriers of defects with H were on average 12% lower in r²SCAN, and 7 to 8% in HSE06 and DD-PBE0, while HISS's scattered by 12%. For 24 of bare vacancies, the root mean square difference was 5% in HSE06 and DD-PBE0, 10% in r²SCAN and 14% in HISS. Converged again in cells eight times as large, in r²SCAN at the lower cutoff, 61 barriers moved by 0.10 eV (root mean square; 12% of their mean), and most where the defect rearranges the film widely. Nine more had saddles whose filled level lay over r²SCAN's conduction edge or within 0.3 eV of it, and at least four of those ionised. Even with their electrons kept at the defect, the nine fell by 25% on average (17% in HSE06 at those structures), and two by over 75%. We found no measured barrier or rate that is known to be this defect's, so these values are unchecked. Models of films' anneals and transistors' drift that were built on like calculations have missed their tests against measurements."], "members": [{"member": "cell 1, site 122 (Ga2Zn2)", "r²SCAN": 0.89, "HSE06": 0.88, "DD-PBE0": 0.84, "HISS": 0.73, "HSE06, relaxed": 0.88}, {"member": "cell 1, site 136 (Ga3)", "note": "Its own metals are GaZn2.", "r²SCAN": 1.16, "HSE06": 1.22, "DD-PBE0": 1.25, "HISS": 1.3, "HSE06, relaxed": 1.22}, {"member": "cell 1, site 151 (Ga2Zn2)", "note": "Its own metals are Ga4.", "r²SCAN": 0.71, "HSE06": 0.72, "DD-PBE0": 0.71, "HISS": 0.71}, {"member": "cell 1, site 154 (Ga3)", "note": "Its defect led to a lower form of the cell.", "r²SCAN": 0.26, "DD-PBE0": 0.21, "HISS": 0.14, "HSE06, relaxed": 0.23}, {"member": "cell 2, site 108 (Ga3)", "note": "Its own metals are Ga3Zn.", "r²SCAN": 0.83, "HSE06": 0.86, "DD-PBE0": 0.84, "HISS": 0.84, "HSE06, relaxed": 0.85}, {"member": "cell 2, site 115 (Ga3)", "r²SCAN": 0.63, "HSE06": 0.64, "DD-PBE0": 0.65, "HISS": 0.67, "HSE06, relaxed": 0.64}, {"member": "cell 2, site 131 (Ga2Zn)", "r²SCAN": 1.62, "HSE06": 1.66, "DD-PBE0": 1.67, "HISS": 1.74, "HSE06, relaxed": 1.67}, {"member": "cell 3, site 145 (Ga3)", "note": "Its defect led to a lower form of the cell.", "r²SCAN": 0.5, "HSE06": 0.6, "DD-PBE0": 0.68, "HISS": 0.83, "HSE06, relaxed": 0.6}, {"member": "cell 3, site 147 (Ga3Zn)", "note": "Its own metals are Ga2Zn2.", "HSE06": 0.29, "DD-PBE0": 0.26, "HISS": 0.19, "HSE06, relaxed": 0.3}, {"member": "cell 3, site 162 (Ga3)", "r²SCAN": 0.28, "HSE06": 0.28, "DD-PBE0": 0.29, "HSE06, relaxed": 0.28}, {"member": "cell 3, site 92 (Ga3)", "r²SCAN": 0.58, "HSE06": 0.66, "DD-PBE0": 0.72, "HISS": 0.77, "HSE06, relaxed": 0.66}, {"member": "cell 4, site 130 (Ga3)", "r²SCAN": 0.6, "HSE06": 0.69, "DD-PBE0": 0.73, "HISS": 0.81, "HSE06, relaxed": 0.69}, {"member": "cell 4, site 147 (Ga3)", "r²SCAN": 0.75, "HSE06": 0.79, "DD-PBE0": 0.8, "HISS": 0.85, "HSE06, relaxed": 0.81}, {"member": "cell 4, site 165 (Ga3)", "r²SCAN": 1.17, "HSE06": 1.11, "DD-PBE0": 1.05, "HISS": 0.97, "HSE06, relaxed": 1.11}, {"member": "cell 4, site 169 (Ga3)", "note": "Its defect led to a lower form of the cell.", "r²SCAN": 0.94, "HSE06": 1.03, "DD-PBE0": 1.24, "HISS": 1.52, "HSE06, relaxed": 1.03}, {"member": "cell 5, site 133 (Ga2Zn)", "r²SCAN": 0.39, "DD-PBE0": 0.3, "HISS": 0.27}, {"member": "cell 5, site 145 (Ga3)", "note": "Its own metals are Ga3Zn.", "r²SCAN": 0.73, "HSE06": 0.69, "DD-PBE0": 0.67, "HISS": 0.6, "HSE06, relaxed": 0.7}, {"member": "cell 5, site 72 (Ga3)", "r²SCAN": 0.67, "HSE06": 0.66, "DD-PBE0": 0.66, "HISS": 0.65, "HSE06, relaxed": 0.66}, {"member": "cell 5, site 85 (Ga3Zn)", "note": "Its own metals are Ga3.", "r²SCAN": 0.39, "HSE06": 0.46, "DD-PBE0": 0.5, "HISS": 0.55, "HSE06, relaxed": 0.46}, {"member": "cell 6, site 129 (GaZn2)", "note": "Its own metals are Ga3.", "r²SCAN": 0.27, "HSE06": 0.19, "DD-PBE0": 0.13, "HISS": -0.03, "HSE06, relaxed": 0.19}, {"member": "cell 6, site 141 (Ga2Zn)", "note": "Its own metals are Ga3.", "r²SCAN": 0.35, "HSE06": 0.39, "DD-PBE0": 0.41, "HISS": 0.41, "HSE06, relaxed": 0.39}, {"member": "cell 6, site 142 (Ga3)", "r²SCAN": 0.45, "HSE06": 0.4, "DD-PBE0": 0.4, "HISS": 0.34, "HSE06, relaxed": 0.4}, {"member": "cell 7, site 167 (Ga2Zn)", "r²SCAN": 0.76, "HSE06": 0.81, "DD-PBE0": 0.82, "HISS": 0.86, "HSE06, relaxed": 0.82}, {"member": "cell 7, site 171 (Ga2Zn)", "r²SCAN": 0.81, "HSE06": 0.78, "DD-PBE0": 0.77, "HISS": 0.75, "HSE06, relaxed": 0.8}, {"member": "cell 7, site 72 (Ga3)", "r²SCAN": 0.43, "HSE06": 0.42, "DD-PBE0": 0.45, "HISS": 0.66, "HSE06, relaxed": 0.41}, {"member": "cell 7, site 93 (Ga3)", "r²SCAN": 0.65, "HSE06": 0.63, "DD-PBE0": 0.62, "HISS": 0.57, "HSE06, relaxed": 0.62}, {"member": "cell 8, site 132 (Ga3)", "note": "Its own metals are Ga2Zn.", "r²SCAN": 0.5, "HSE06": 0.48, "HISS": 0.6, "HSE06, relaxed": 0.47}, {"member": "cell 8, site 133 (Ga3)", "r²SCAN": 0.57, "HSE06": 0.63, "DD-PBE0": 0.68, "HISS": 0.79, "HSE06, relaxed": 0.64}, {"member": "cell 8, site 146 (Ga2Zn)", "r²SCAN": 1.21, "HSE06": 1.2, "DD-PBE0": 1.15, "HISS": 1.15}, {"member": "cell 8, site 161 (Ga2Zn)", "r²SCAN": 0.34, "HSE06": 0.29, "DD-PBE0": 0.24, "HISS": 0.14, "HSE06, relaxed": 0.3}]}, {"quantity": "the barrier of the lowest hop found at charge 0 (the vacancy moves), in eV", "methods_and_checks": ["Plane-wave PAW DFT, in periodic amorphous cells of about 72 metal atoms that a learned potential quenched and r²SCAN relaxed. r²SCAN found the structures, and the hybrids are single points there. DD-PBE0 has 1/ε∞ of exact exchange, and HISS is a double range-separated hybrid. \"HSE06, relaxed\" is no single point, but has each structure converged again in HSE06. At each charge DFT relaxed starting structures about the site, and for a full shell that stayed there a learned potential proposed more. The lowest form at the site was taken, which needn't be the lowest in the cell. Where hops were searched, it then settled, step by step, into any lower minimum that it reaches with its electrons kept, either over less than 0.2 eV or, if that minimum is no hop away, by a way no higher than its lowest hop. Values are for the settled form unless they say otherwise. A vacancy lies at that O site of the perfect film which is left over when all O are matched to those by the least movement, so it can move while trapped electrons stay on some of the same metals. An ionised one often settles at another site, and its main level then includes that move. Annealing, which wasn't done, would let an ionised one find lower sites and the glass close up further about it, and so raise its levels. A hop moves an O or H by over 1.5 Å to another site, or changes what an H is bonded to. It keeps any trapped electrons at every minimum and saddle on its way, and in r²SCAN has a barrier back of at least 0.15 eV. Its barrier is r²SCAN's highest saddle over the start, with no zero-point energy or correction for images. Where it has several, those within 0.1 eV of that one were tested too, and some lower ones, as where its prefactor is large. Its rate adds the waiting time over any of them that lengthens the wait by a quarter or more in some method. An untested one may still be the slowest. A rate is along that one way, and counts no time in any minimum but the start. A hop's end may fall further. A single hop may be undone, so these aren't the activation energies of diffusion. A hop is a site's lowest of its sort in r²SCAN, even where the defect would sooner ionise. A site has no value where none of that sort was converged, and may have none where its search suggests a lower one, so those that have one needn't be typical. Nor has it one in a method in which the hop is shallow, with a filled level at its start or a counted saddle over the conduction edge or within 0.3 eV of it. Against the RPA at the same structures, 36 barriers of defects with H were on average 12% lower in r²SCAN, and 7 to 8% in HSE06 and DD-PBE0, while HISS's scattered by 12%. For 24 of bare vacancies, the root mean square difference was 5% in HSE06 and DD-PBE0, 10% in r²SCAN and 14% in HISS. Converged again in cells eight times as large, in r²SCAN at the lower cutoff, 61 barriers moved by 0.10 eV (root mean square; 12% of their mean), and most where the defect rearranges the film widely. Nine more had saddles whose filled level lay over r²SCAN's conduction edge or within 0.3 eV of it, and at least four of those ionised. Even with their electrons kept at the defect, the nine fell by 25% on average (17% in HSE06 at those structures), and two by over 75%. We found no measured barrier or rate that is known to be this defect's, so these values are unchecked. Models of films' anneals and transistors' drift that were built on like calculations have missed their tests against measurements."], "members": [{"member": "cell 1, site 122 (Ga2Zn2)", "HSE06": 1.2, "DD-PBE0": 1.42, "HISS": 1.73, "HSE06, relaxed": 1.19}, {"member": "cell 1, site 136 (Ga3)", "note": "In r²SCAN it would probably ionise first.", "r²SCAN": 2.2, "HSE06": 2.41, "DD-PBE0": 2.62, "HISS": 2.94, "HSE06, relaxed": 2.41}, {"member": "cell 1, site 151 (Ga2Zn2)", "note": "In r²SCAN it would probably ionise first.", "HSE06": 1.5, "DD-PBE0": 1.64, "HISS": 1.85, "HSE06, relaxed": 1.51}, {"member": "cell 1, site 154 (Ga3)", "note": "Its defect led to a lower form of the cell. In r²SCAN it would probably ionise first.", "DD-PBE0": 2.88, "HISS": 3.27, "HSE06, relaxed": 2.57}, {"member": "cell 2, site 108 (Ga3)", "note": "In r²SCAN it would probably ionise first.", "r²SCAN": 1.59, "HSE06": 1.69, "DD-PBE0": 1.76, "HISS": 1.87, "HSE06, relaxed": 1.68}, {"member": "cell 2, site 115 (Ga3)", "note": "In r²SCAN it would probably ionise first.", "HSE06": 2.3, "DD-PBE0": 2.63, "HISS": 3.01, "HSE06, relaxed": 2.29}, {"member": "cell 2, site 131 (Ga2Zn)", "note": "In r²SCAN it would probably ionise first.", "DD-PBE0": 2.27, "HSE06, relaxed": 1.98}, {"member": "cell 2, site 161 (Ga3)", "note": "Its defect led to a lower form of the cell. In r²SCAN it would probably ionise first.", "DD-PBE0": 2.52}, {"member": "cell 3, site 145 (Ga3)", "note": "Its defect led to a lower form of the cell. In r²SCAN it would probably ionise first.", "HSE06": 2.3, "DD-PBE0": 2.54, "HISS": 2.89, "HSE06, relaxed": 2.28}, {"member": "cell 3, site 147 (Ga3Zn)", "note": "In r²SCAN it would probably ionise first.", "DD-PBE0": 2.44}, {"member": "cell 3, site 162 (Ga3)", "note": "In r²SCAN it would probably ionise first.", "HSE06": 1.32, "DD-PBE0": 1.5, "HISS": 1.66, "HSE06, relaxed": 1.34}, {"member": "cell 4, site 130 (Ga3)", "note": "In r²SCAN it would probably ionise first.", "DD-PBE0": 2.57, "HISS": 2.85, "HSE06, relaxed": 2.35}, {"member": "cell 4, site 147 (Ga3)", "note": "In r²SCAN it would probably ionise first.", "r²SCAN": 1.64, "HSE06": 1.66, "DD-PBE0": 1.64, "HISS": 1.7, "HSE06, relaxed": 1.66}, {"member": "cell 4, site 165 (Ga3)", "note": "In r²SCAN it would probably ionise first.", "r²SCAN": 1.1, "HSE06": 1.19, "DD-PBE0": 1.26, "HISS": 1.44, "HSE06, relaxed": 1.19}, {"member": "cell 4, site 169 (Ga3)", "note": "Its defect led to a lower form of the cell. In r²SCAN it would probably ionise first.", "HSE06": 2.08, "DD-PBE0": 2.26, "HISS": 2.4, "HSE06, relaxed": 2.08}, {"member": "cell 5, site 133 (Ga2Zn)", "note": "In r²SCAN it would probably ionise first.", "DD-PBE0": 2.17}, {"member": "cell 5, site 145 (Ga3)", "note": "In r²SCAN it would probably ionise first.", "DD-PBE0": 2.43}, {"member": "cell 5, site 72 (Ga3)", "note": "In r²SCAN it would probably ionise first.", "r²SCAN": 1.72, "HSE06": 1.93, "DD-PBE0": 2.1, "HISS": 2.32, "HSE06, relaxed": 1.95}, {"member": "cell 6, site 113 (Ga3)", "r²SCAN": 1.75, "HSE06": 1.73, "DD-PBE0": 1.71, "HISS": 1.7, "HSE06, relaxed": 1.73}, {"member": "cell 6, site 129 (GaZn2)", "note": "In r²SCAN it would probably ionise first.", "r²SCAN": 1.77, "HSE06": 1.94, "DD-PBE0": 2.13, "HISS": 2.4, "HSE06, relaxed": 1.94}, {"member": "cell 6, site 141 (Ga2Zn)", "note": "In r²SCAN it would probably ionise first.", "r²SCAN": 2.34, "HSE06": 2.56, "DD-PBE0": 2.71, "HISS": 2.9, "HSE06, relaxed": 2.55}, {"member": "cell 6, site 142 (Ga3)", "r²SCAN": 1.03, "HSE06": 0.99, "DD-PBE0": 1.03, "HISS": 1.15, "HSE06, relaxed": 0.99}, {"member": "cell 7, site 167 (Ga2Zn)", "note": "In r²SCAN it would probably ionise first.", "DD-PBE0": 3.26}, {"member": "cell 7, site 72 (Ga3)", "note": "In r²SCAN it would probably ionise first.", "HSE06": 1.8, "DD-PBE0": 2.01, "HISS": 2.26, "HSE06, relaxed": 1.8}, {"member": "cell 7, site 93 (Ga3)", "note": "In r²SCAN it would probably ionise first.", "DD-PBE0": 2.26}, {"member": "cell 8, site 132 (Ga3)", "note": "In r²SCAN it would probably ionise first.", "DD-PBE0": 1.78, "HISS": 2.07, "HSE06, relaxed": 1.51}, {"member": "cell 8, site 133 (Ga3)", "note": "In r²SCAN it would probably ionise first.", "DD-PBE0": 2.22}, {"member": "cell 8, site 146 (Ga2Zn)", "note": "In r²SCAN it would probably ionise first.", "DD-PBE0": 2.76, "HSE06, relaxed": 2.5}, {"member": "cell 8, site 161 (Ga2Zn)", "r²SCAN": 0.96, "HSE06": 1.0, "DD-PBE0": 1.06, "HISS": 1.19, "HSE06, relaxed": 1.01}], "agreement": {"margin": 0.05, "all methods": {"on_each_member's_sign": {"agree": 22, "disagree": 0}, "on_each_pair's_order": {"agree": 195, "disagree": 10, "too_close_to_tell": 26}}, "HSE06, relaxed against DD-PBE0": {"on_each_member's_sign": {"agree": 22, "disagree": 0}, "on_each_pair's_order": {"agree": 211, "disagree": 3, "too_close_to_tell": 17}, "mean_difference": -0.171, "mean_absolute_difference_as_percent_of_the_mean_size": 8.7, "mean_absolute_difference_in_changes_between_members_as_percent_of_their_mean_size": 17.9}, "HISS against DD-PBE0": {"on_each_member's_sign": {"agree": 20, "disagree": 0}, "on_each_pair's_order": {"agree": 168, "disagree": 3, "too_close_to_tell": 19}, "mean_difference": 0.217, "mean_absolute_difference_as_percent_of_the_mean_size": 11.1, "mean_absolute_difference_in_changes_between_members_as_percent_of_their_mean_size": 19.0}, "HSE06 against DD-PBE0": {"on_each_member's_sign": {"agree": 17, "disagree": 0}, "on_each_pair's_order": {"agree": 128, "disagree": 0, "too_close_to_tell": 8}, "mean_difference": -0.142, "mean_absolute_difference_as_percent_of_the_mean_size": 7.8, "mean_absolute_difference_in_changes_between_members_as_percent_of_their_mean_size": 17.0}, "r²SCAN against DD-PBE0": {"on_each_member's_sign": {"agree": 10, "disagree": 0}, "on_each_pair's_order": {"agree": 39, "disagree": 0, "too_close_to_tell": 6}, "mean_difference": -0.192, "mean_absolute_difference_as_percent_of_the_mean_size": 11.1, "mean_absolute_difference_in_changes_between_members_as_percent_of_their_mean_size": 29.7}}}, {"quantity": "the barrier of the lowest hop found at charge 0 (the O about it rearrange, while its electrons stay on the same two metals), in eV", "methods_and_checks": ["Plane-wave PAW DFT, in periodic amorphous cells of about 72 metal atoms that a learned potential quenched and r²SCAN relaxed. r²SCAN found the structures, and the hybrids are single points there. DD-PBE0 has 1/ε∞ of exact exchange, and HISS is a double range-separated hybrid. \"HSE06, relaxed\" is no single point, but has each structure converged again in HSE06. At each charge DFT relaxed starting structures about the site, and for a full shell that stayed there a learned potential proposed more. The lowest form at the site was taken, which needn't be the lowest in the cell. Where hops were searched, it then settled, step by step, into any lower minimum that it reaches with its electrons kept, either over less than 0.2 eV or, if that minimum is no hop away, by a way no higher than its lowest hop. Values are for the settled form unless they say otherwise. A vacancy lies at that O site of the perfect film which is left over when all O are matched to those by the least movement, so it can move while trapped electrons stay on some of the same metals. An ionised one often settles at another site, and its main level then includes that move. Annealing, which wasn't done, would let an ionised one find lower sites and the glass close up further about it, and so raise its levels. A hop moves an O or H by over 1.5 Å to another site, or changes what an H is bonded to. It keeps any trapped electrons at every minimum and saddle on its way, and in r²SCAN has a barrier back of at least 0.15 eV. Its barrier is r²SCAN's highest saddle over the start, with no zero-point energy or correction for images. Where it has several, those within 0.1 eV of that one were tested too, and some lower ones, as where its prefactor is large. Its rate adds the waiting time over any of them that lengthens the wait by a quarter or more in some method. An untested one may still be the slowest. A rate is along that one way, and counts no time in any minimum but the start. A hop's end may fall further. A single hop may be undone, so these aren't the activation energies of diffusion. A hop is a site's lowest of its sort in r²SCAN, even where the defect would sooner ionise. A site has no value where none of that sort was converged, and may have none where its search suggests a lower one, so those that have one needn't be typical. Nor has it one in a method in which the hop is shallow, with a filled level at its start or a counted saddle over the conduction edge or within 0.3 eV of it. Against the RPA at the same structures, 36 barriers of defects with H were on average 12% lower in r²SCAN, and 7 to 8% in HSE06 and DD-PBE0, while HISS's scattered by 12%. For 24 of bare vacancies, the root mean square difference was 5% in HSE06 and DD-PBE0, 10% in r²SCAN and 14% in HISS. Converged again in cells eight times as large, in r²SCAN at the lower cutoff, 61 barriers moved by 0.10 eV (root mean square; 12% of their mean), and most where the defect rearranges the film widely. Nine more had saddles whose filled level lay over r²SCAN's conduction edge or within 0.3 eV of it, and at least four of those ionised. Even with their electrons kept at the defect, the nine fell by 25% on average (17% in HSE06 at those structures), and two by over 75%. We found no measured barrier or rate that is known to be this defect's, so these values are unchecked. Models of films' anneals and transistors' drift that were built on like calculations have missed their tests against measurements."], "members": [{"member": "cell 3, site 92 (Ga3)", "r²SCAN": 1.07, "HSE06": 1.16, "DD-PBE0": 1.21, "HISS": 1.31, "HSE06, relaxed": 1.16}, {"member": "cell 7, site 171 (Ga2Zn)", "r²SCAN": 0.73, "HSE06": 0.73, "DD-PBE0": 0.72, "HISS": 0.73, "HSE06, relaxed": 0.73}], "agreement": {"margin": 0.05, "all methods": {"on_each_member's_sign": {"agree": 2, "disagree": 0}, "on_each_pair's_order": {"agree": 1, "disagree": 0}}, "HSE06 against r²SCAN": {"on_each_member's_sign": {"agree": 2, "disagree": 0}, "on_each_pair's_order": {"agree": 1, "disagree": 0}, "mean_difference": 0.045, "mean_absolute_difference_as_percent_of_the_mean_size": 5.0, "mean_absolute_difference_in_changes_between_members_as_percent_of_their_mean_size": 26.5}, "DD-PBE0 against r²SCAN": {"on_each_member's_sign": {"agree": 2, "disagree": 0}, "on_each_pair's_order": {"agree": 1, "disagree": 0}, "mean_difference": 0.065, "mean_absolute_difference_as_percent_of_the_mean_size": 8.3, "mean_absolute_difference_in_changes_between_members_as_percent_of_their_mean_size": 44.1}, "HISS against r²SCAN": {"on_each_member's_sign": {"agree": 2, "disagree": 0}, "on_each_pair's_order": {"agree": 1, "disagree": 0}, "mean_difference": 0.12, "mean_absolute_difference_as_percent_of_the_mean_size": 13.3, "mean_absolute_difference_in_changes_between_members_as_percent_of_their_mean_size": 70.6}, "HSE06, relaxed against r²SCAN": {"on_each_member's_sign": {"agree": 2, "disagree": 0}, "on_each_pair's_order": {"agree": 1, "disagree": 0}, "mean_difference": 0.045, "mean_absolute_difference_as_percent_of_the_mean_size": 5.0, "mean_absolute_difference_in_changes_between_members_as_percent_of_their_mean_size": 26.5}}}]}